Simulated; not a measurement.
{"formula": "Ca3Zn9Ge2", "space_group": "Immm", "property": "relaxed structure and formation energy", "method": {"name": "r²SCAN", "program": "dft", "known_error": "On alloys and other crystals with few anions or none in our tests, it missed measured formation enthalpies by 0.05 eV per atom and volumes by 1.5% on average. Its competing phases and elements may have used any of our builds. Put on one zero, their energies agreed within 0.13 meV per atom in nine of ten, but about one magnetic run in fifty ended in another state."}, "notes": ["A learned potential took the relaxation's first steps, and DFT finished it. No distortion of lower symmetry was looked for, except any that an order of spins or orbitals brings, so the crystal may be unstable against one.", "The hull is built from a list of measured and predicted phases of these elements, in the same method. Most of those were relaxed by a learned potential and then loosely by DFT, which in a few left the potential's cell as it was.", "The states at the Fermi level are averaged over about 0.1 eV.", "A label such as Ca1 counts that element's sites, in the structure's order.", "The formation energy is relative to fcc Ca, hcp Zn and diamond Ge.", "Our list of phases has no other structure of this formula, so none was compared."], "structure": {"cell": {"a": 4.264, "b": 9.708, "c": 12.474}, "sites": [["Ca", "2a", 0, 0, 0], ["Ca", "4i", 0, 0, 0.3092], ["Zn", "2d", 0.5, 0, 0.5], ["Zn", "8l", 0, 0.2771, 0.1391], ["Zn", "8l", 0, 0.3687, 0.3349], ["Ge", "4h", 0, 0.2111, 0.5]], "relaxed_in": "r²SCAN", "before_relaxation": {"source": "a calculated one from the Alexandria database", "space_group": "Immm", "cell": {"a": 4.366, "b": 9.791, "c": 12.577}, "sites": [["Ca", "2a", 0, 0, 0], ["Ca", "4i", 0, 0, 0.3089], ["Zn", "2d", 0.5, 0, 0.5], ["Zn", "8l", 0, 0.2781, 0.1378], ["Zn", "8l", 0, 0.3688, 0.3358], ["Ge", "4h", 0, 0.2069, 0.5]]}}, "values": {"formation_energy_eV_per_atom": -0.261, "energy_above_hull_meV_per_atom": 140, "cohesive_energy_eV_per_atom": 2.21, "band_gap_eV": 0.0, "states_at_fermi_level_per_eV_per_atom": 0.37, "unenhanced_sommerfeld_coefficient_mJ_per_K2_per_mol_of_atoms": 0.88, "density_g_per_cm3": 5.49, "volume_Å3_per_atom": 18.44, "magnetic_order": "none", "dimensions_of_bonding": 3, "is_polar": false, "nearest_neighbours_Å": {"Zn–Zn": 2.55, "Zn–Ge": 2.57, "Ca–Zn": 3.07}, "neighbours": {"Ca1": "12 Zn (4 at 3.20 and 8 at 3.23 Å) and 4 Ge at 3.52 Å", "Ca2": "12 Zn at 3.07 to 3.43 Å and 2 Ge at 3.14 Å", "Zn1": "4 Zn at 2.77 Å, 4 Ge at 2.96 Å and 4 Ca at 3.20 Å [cuboctahedron]", "Zn2": "4 Zn (2 at 2.58, 1 at 2.60 and 1 at 2.77 Å), 2 Ge at 2.75 Å and 4 Ca (2 at 3.11, 1 at 3.20 and 1 at 3.43 Å)", "Zn3": "4 Zn (1 at 2.55, 2 at 2.58 and 1 at 2.60 Å), 1 Ge at 2.57 Å and 4 Ca (2 at 3.07 and 2 at 3.23 Å)", "Ge": "8 Zn (2 at 2.57, 4 at 2.75 and 2 at 2.96 Å) and 4 Ca (2 at 3.14 and 2 at 3.52 Å)"}, "shortest_distances_of_other_pairs_Å": {"Ca–Ca": 3.86}, "lowest_mixture_of_other_formulas": [{"formula": "CaZnGe", "space_group": "P6_3/mmc", "share_of_atoms": 0.429, "formation_energy_eV_per_atom": -0.624, "structure_is_from": "the Materials Project"}, {"formula": "CaZn5", "space_group": "P6/mmm", "share_of_atoms": 0.318, "formation_energy_eV_per_atom": -0.263, "structure_is_from": "the Materials Project"}, {"formula": "Ca4Zn51", "space_group": "R-3", "share_of_atoms": 0.254, "formation_energy_eV_per_atom": -0.196, "structure_is_from": "the Materials Project"}], "energy_above_that_mixture_meV_per_atom": 140}, "notes_on_the_results": {"notes": ["No lower state came from starting with parallel spins."]}, "run_times": {"relaxation_and_ground_state": ["The learned potential PET-MAD, first guess at the structure, which DFT may not use (14 atoms): 12 s on 4 vCPUs (AMD EPYC).", "r²SCAN single point, 2 runs (14 atoms): 12 s (40 k-points, spin-polarised) and 12 s (135 k-points, light settings) on 4 vCPUs.", "r²SCAN single point, 3 runs (14 atoms): from 9 s to 17 s (both of those: 135 k-points, spin-polarised, light settings) on 16 vCPUs (Intel Xeon), summing to 39 s.", "r²SCAN relaxation, 2 runs (14 atoms): 10 s (135 k-points, 6 steps) and 44 s (375 k-points, 5 steps) on 16 vCPUs (Intel Xeon).", "r²SCAN single point with band energies (14 atoms, 160 k-points, bands at 166 k-points): 35 s on 16 vCPUs (Intel Xeon).", "Together these used 37 vCPU-minutes."]}}